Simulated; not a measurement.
{"formula": "V2Cr8Fe", "space_group": "C2/m", "property": "relaxed structure and formation energy", "method": {"name": "r²SCAN", "program": "dft", "known_error": "On magnetic metals in our tests, it missed measured formation enthalpies by 0.08 eV per atom and volumes by 2% on average. Its competing phases and elements may have used any of our builds. Put on one zero, their energies agreed within 0.13 meV per atom in nine of ten, but about one magnetic run in fifty ended in another state."}, "notes": ["A learned potential took the relaxation's first steps, and DFT finished it. No distortion of lower symmetry was looked for, except any that an order of spins or orbitals brings, so the crystal may be unstable against one.", "The hull is built from a list of measured and predicted phases of these elements, in the same method. Most of those were relaxed by a learned potential and then loosely by DFT, which in a few left the potential's cell as it was.", "In our tests the cohesive energies of 22 transition metals missed by 0.4 eV per atom on average, and a compound carries its elements' errors in proportion.", "The states at the Fermi level are averaged over about 0.1 eV.", "A label such as Cr1 counts that element's sites, in the structure's order.", "The formation energy is relative to bcc V, antiferromagnetic bcc Cr and ferromagnetic bcc Fe.", "Our list of phases has no other structure of this formula, so none was compared.", "r²SCAN puts the magnetic metals Cr, Fe and Co too low in energy beside many of their compounds, so one that has been made can seem unstable, most of all where that element is among its competing phases. In our tests, the formation energies of CoSb, Co₂P, Zr₂Co, HfCo₂, FeGe, FeSi and Cr₃Si lay about 0.1 to 0.2 eV per atom above measured ones, but those of Pt's alloys with Cr or Fe (CrPt₃, FePt, FePt₃ and Fe₃Pt) lay about as far below.", "r²SCAN can give a metal moments that are too large, or that the real one lacks, and can choose the wrong order."], "values": {"formation_energy_eV_per_atom": 0.071, "energy_above_hull_meV_per_atom": 97, "cohesive_energy_eV_per_atom": 3.74, "band_gap_eV": 0.0, "states_at_fermi_level_per_eV_per_atom": 0.47, "unenhanced_sommerfeld_coefficient_mJ_per_K2_per_mol_of_atoms": 1.11, "density_g_per_cm3": 6.75, "volume_Å3_per_atom": 12.82, "magnetic_order": "antiferromagnetic", "kind_of_order_is_decided_in_this_method": true, "net_moment_μB_per_formula_unit": 0.0, "dimensions_of_bonding": 3, "is_polar": false, "nearest_neighbours_Å": {"Cr–Cr": 2.51, "Cr–Fe": 2.55, "V–Cr": 2.55}, "neighbours": {"V": "10 Cr (6 at 2.55 and 4 at 2.95 to 2.97 Å) and 4 V (2 at 2.59 and 2 at 2.95 Å)", "Cr1": "10 Cr (6 at 2.51 to 2.58 and 4 at 2.95 Å), 3 V (2 at 2.55 and 1 at 2.96 Å) and 1 Fe at 2.92 Å", "Cr2": "10 Cr (6 at 2.55 to 2.58 and 4 at 2.94 to 2.95 Å), 3 V (2 at 2.55 and 1 at 2.96 Å) and 1 Fe at 2.94 Å", "Cr3": "9 Cr (4 at 2.55 to 2.57 and 5 at 2.94 to 2.95 Å), 2 Fe at 2.55 Å and 3 V (2 at 2.55 and 1 at 2.97 Å)", "Cr4": "11 Cr (6 at 2.51 to 2.58 and 5 at 2.91 to 2.95 Å), 2 Fe at 2.56 Å and 1 V at 2.95 Å", "Fe": "12 Cr (8 at 2.55 to 2.56 and 4 at 2.92 to 2.94 Å) and 2 Fe at 2.95 Å"}, "lowest_mixture_of_other_formulas": [{"formula": "Cr", "share_of_atoms": 0.727}, {"formula": "V3Fe", "space_group": "P4/mmm", "share_of_atoms": 0.218, "formation_energy_eV_per_atom": -0.085, "structure_is_by_analogy": true}, {"formula": "VFe2", "space_group": "I4/mmm", "share_of_atoms": 0.054, "formation_energy_eV_per_atom": -0.127, "structure_is_by_analogy": true}], "energy_above_that_mixture_meV_per_atom": 97}, "structure": {"cell": {"a": 14.998, "b": 2.954, "c": 6.618, "beta": 105.76}, "sites": [["V", "4i", 0.2734, 0, 0.3624], ["Cr", "4i", 0.0902, 0, 0.4512], ["Cr", "4i", 0.1806, 0, 0.9068], ["Cr", "4i", 0.3629, 0, 0.8212], ["Cr", "4i", 0.4561, 0, 0.2747], ["Fe", "2a", 0, 0, 0]], "relaxed_in": "r²SCAN", "before_relaxation": {"source": "a calculated one from the Alexandria database", "space_group": "C2/m", "cell": {"a": 14.61, "b": 2.869, "c": 6.404, "beta": 105.42}, "sites": [["V", "4i", 0.275, 0, 0.3611], ["Cr", "4i", 0.0884, 0, 0.447], ["Cr", "4i", 0.1789, 0, 0.9095], ["Cr", "4i", 0.364, 0, 0.8223], ["Cr", "4i", 0.4558, 0, 0.2752], ["Fe", "2a", 0, 0, 0]]}}, "run_times": {"relaxation_and_ground_state": ["The learned potential PET-OMat, first guess at the structure, which DFT may not use (11 atoms): 13 s on 4 vCPUs (AMD EPYC).", "r²SCAN single point (11 atoms, 80 k-points, spin-polarised): 2.5 min on 4 vCPUs (Intel Xeon).", "r²SCAN single point, 2 runs (11 atoms, 240 k-points, spin-polarised, light settings): 2.1 to 2.5 min each on 16 vCPUs (AMD EPYC).", "r²SCAN relaxation, 3 runs (spin-polarised): from 32 s (11 atoms, 405 k-points, 9 steps) to 1.9 min (22 atoms, 180 k-points, 9 steps) on 16 vCPUs, summing to 4.0 min.", "r²SCAN single point (11 atoms, 240 k-points, light settings): 21 s on 4 vCPUs (Intel Xeon).", "r²SCAN single point, 81 runs (spin-polarised): from 7 s (11 atoms, 240 k-points, light settings) to 58 s (22 atoms, 144 k-points, light settings) on 16 vCPUs, summing to 25 min.", "r²SCAN single point with band energies (22 atoms, 336 k-points, bands at 255 k-points, spin-polarised): 67 s on 16 vCPUs (AMD EPYC).", "Together these used 9.4 vCPU-hours."]}}